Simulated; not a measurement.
{"material": "amorphous Sn₄₅Zn₂₃Ge₂₁Si₁₁ oxide", "nominal_atomic_percent": {"Ge": 7.58, "O": 63.9, "Si": 3.97, "Sn": 16.25, "Zn": 8.3}, "how_its_cells_were_made": "The learned potential PET-MAD-S 1.6 cooled 6 melts of about 99 atoms (starting temperature 3300 to 3900 K) at 72 to 86 K/ps, with its pressure corrected to DFT's, to 45% of their starting temperature, and then to 300 K in a few ps. VASP, in r²SCAN+rVV10 without spin, then relaxed each glass's atoms and volume at 0 K. Springs kept the hot anions from pairing. So fast a quench leaves more disorder than a real glass has, and the composition may really crystallise or unmix.", "cell": "Number 5 of 6. One cell's values scatter about the glass's.", "atoms_in_the_cell": {"Ge": 8, "O": 64, "Si": 4, "Sn": 16, "Zn": 8}, "structure": {"method": "A learned potential's quench, last relaxed in r²SCAN+rVV10 by our DFT code.", "cubic_cell_side_angstrom": 10.793, "positions_angstrom": {"Ge": [[8.22, 0.14, 2.99], [1.74, 3.4, 5.11], [9.81, 7.98, 3.21], [1.34, 6.44, 10.59], [4.76, 3.24, 10.45], [3.69, 8.86, 4.78], [5.17, 6.39, 4.01], [5.56, 3.48, 5.24]], "O": [[5.23, 4.64, 3.92], [1.12, 1.53, 2.96], [1.19, 9.26, 7.31], [9.86, 9.73, 9.97], [0.15, 6.32, 3.11], [9.82, 2.71, 10.08], [5.73, 6.91, 0.15], [8.86, 3.62, 2.87], [4.18, 8.22, 9.55], [10.73, 4.37, 8.21], [8.74, 10.29, 7.08], [7.79, 5.25, 8.43], [8.43, 7.56, 10.61], [1.28, 7.17, 8.97], [0.51, 7.92, 0.6], [6.54, 0.75, 2.9], [10.53, 5.62, 10.77], [5.59, 7.2, 2.53], [8.64, 6.75, 2.43], [6.13, 10.66, 7.11], [10.61, 10.38, 5.59], [0.58, 8.81, 3.27], [3.56, 1.05, 2.41], [4.17, 2.08, 9.21], [2.74, 6.69, 0.9], [2.39, 4.18, 6.53], [9.34, 7.79, 8.12], [2.65, 3.88, 3.71], [5.76, 4.44, 6.67], [6.0, 9.38, 1.19], [2.4, 10.05, 4.75], [8.67, 1.11, 1.4], [0.62, 10.54, 1.13], [0.07, 3.88, 4.83], [1.78, 9.63, 9.81], [4.72, 1.98, 5.66], [4.06, 10.48, 0.07], [3.51, 7.13, 4.22], [1.9, 1.73, 5.43], [2.04, 4.78, 9.7], [0.68, 6.74, 6.35], [7.61, 1.23, 8.9], [5.97, 2.21, 0.57], [3.14, 8.98, 2.33], [5.26, 9.54, 4.57], [6.33, 7.28, 7.75], [5.45, 4.5, 9.53], [9.21, 1.85, 6.31], [3.28, 10.72, 7.79], [1.24, 1.42, 8.4], [7.87, 10.45, 4.79], [8.62, 9.24, 2.44], [3.8, 3.78, 1.0], [3.48, 6.39, 7.91], [8.63, 5.05, 5.51], [3.87, 8.53, 6.51], [6.32, 6.98, 5.2], [8.25, 4.57, 0.57], [9.37, 7.77, 4.94], [9.41, 1.16, 3.9], [7.43, 9.44, 9.1], [0.53, 3.68, 1.55], [7.01, 2.65, 4.72], [1.92, 1.97, 0.1]], "Si": [[0.48, 9.42, 0.01], [8.75, 8.56, 9.42], [9.14, 0.37, 5.63], [7.46, 10.7, 8.05]], "Sn": [[5.15, 6.39, 9.08], [1.57, 0.3, 6.61], [7.2, 7.72, 1.37], [2.79, 8.43, 8.19], [1.63, 5.53, 7.71], [1.81, 10.49, 2.8], [5.22, 0.5, 1.45], [8.94, 3.15, 4.84], [0.91, 3.07, 9.55], [10.33, 8.48, 6.54], [2.4, 2.83, 2.03], [4.26, 8.27, 0.79], [9.84, 5.08, 1.85], [2.76, 0.61, 9.66], [7.19, 5.81, 6.64], [9.14, 4.59, 9.56]], "Zn": [[1.91, 7.29, 2.7], [10.3, 2.01, 2.07], [4.77, 1.31, 7.48], [7.57, 2.94, 1.46], [5.86, 8.71, 6.43], [8.88, 0.96, 10.26], [5.97, 0.56, 4.88], [10.43, 5.8, 5.06]]}}, "density": {"method": "The volume that VASP's r²SCAN+rVV10 gave after the learned potential's quench.", "known_error": "It was 4% from the measured density (root mean square) in 45 oxide glasses and dense films.", "g_per_cm3": 5.47}, "thermal_conductivity": {"method": "Calculated by the harmonic theory of Allen and Feldman, in r²SCAN+rVV10 without spin, by our plane-wave PAW DFT code. That relaxed the cell's atoms again at its volume, to 0.003 eV/Å, and found its force constants by perturbation theory, at 500 eV and Γ. They were interpolated to 4×4×4 wavevectors, with the long-ranged forces of the Born charges. A mode's diffusivity sums its couplings to the others by the heat flux, and we gave that sum's delta function a Gaussian's standard deviation of 1.1 meV, which is four spacings of the lower half of the modes. The modes have Bose–Einstein statistics, and the structure is frozen at every temperature. Anharmonicity, the long free paths of sound waves, any electrons' heat and a film's interfaces are left out.", "known_error": "It usually reads low, and it failed its check on films. For about 55 bulk oxide glasses at room temperature, it gave a median 0.8 of the measured value, and 0.65 to 1.1 for eight in ten. About a quarter of those were measured as diffusivities, which we multiplied by our own heat capacities. For 19 oxide and nitride films the median was 0.8 too, but that range was 0.5 to 1.6, and it predicted the changes between one laboratory's films no better than assuming none. In–Zn and In–Ga–Zn oxides read 0.45 to 0.75, and no oxide of Hf or Zr could be checked. Other temperatures are nearly unchecked, and the cold values can be much lower still, as Si₃N₄'s was at 100 K.", "at_300_k_w_per_m_k": 0.741, "along_x_y_and_z_at_300_k_w_per_m_k": [0.719, 0.763, 0.741], "by_temperature_w_per_m_k": {"100 K": 0.421, "150 K": 0.553, "200 K": 0.641, "250 K": 0.7, "300 K": 0.741, "400 K": 0.792, "500 K": 0.82, "600 K": 0.838}}, "dielectric_response": {"method": "Perturbation theory in r²SCAN+rVV10 by our DFT code, on a shifted 2×2×2 mesh, with the ions' part from the harmonic modes at Γ. One soft mode can dominate that part in a cell.", "known_error": "These weren't themselves checked against measurements. In 356 oxide cells both constants were a median 2% above those of a method in VASP, whose static constant erred by about 25% against measured oxides. That one was 1.6 to 1.8 times too high for five of nine films with much La or Zr, and only 0.4 to 0.6 of the four highest measured constants, those of Nb₂O₅, SrTa₂O₆, LaLuO₃ and a bismuth borate.", "electronic_dielectric_constant": 3.71, "static_dielectric_constant": 11.4, "mean_born_charges_e": {"Ge": 3.53, "O": -1.93, "Si": 3.27, "Sn": 4.03, "Zn": 2.22}}, "run_times": ["r²SCAN+rVV10 relaxation, perturbation theory with a field and Allen–Feldman sums in our DFT code (100 atoms): 607 s on 16 vCPUs (AMD EPYC)."]}